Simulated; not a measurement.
{"formula": "LaSc3(BO3)4", "space_group": "C2/c", "property": "phonon spectrum", "method": {"name": "harmonic phonons by finite displacements in r²SCAN", "program": "The DFT code for the forces and phonopy 4.13 for the interpolation, with our own scripts for the force constants and sums", "known_error": "In our tests of r²SCAN on insulators without moments, the highest optical frequency at Γ, without any longitudinal shift, was typically 1.3% from the measured one (91 crystals) and the entropy at 298 K 1.2% (62), with nine in ten within about 6 and 4%, but one soft polar mode was 30% too low."}, "notes": ["The force constants are from frozen waves at 6 distinct wavevectors, on a superlattice that is at least 12 Å across.", "The LO–TO splitting is from Born charges and ε∞ found by perturbation theory with r²SCAN.", "The optical frequencies at Γ are without the shift of the longitudinal modes.", "The sums over the modes are given whether or not the crystal survives to each temperature, and leave out anharmonicity and thermal expansion.", "An instability between the calculated wavevectors could be missed, as could a weak one to a uniform strain.", "The Debye temperature is that of a Debye spectrum with the same mean frequency, and can lie far from the usual one, which rests on the sound waves.", "The dispersion's lines are in the reciprocal axes of the conventional cell, and run from Γ up to the wave that doubles the primitive cell. A point with * is interpolated, which is least sure for the lowest branches, and can make a real mode imaginary. At ζ = 0 the longitudinal modes have their shift for that direction. Only the lowest and the highest modes are listed, and … stands for the rest.", "Wavevectors q are in the reciprocal axes of the conventional cell. After ≡ comes the shortest equivalent one.", "The remaining notes are on the crystal's structure and ground state.", "The gap in r²SCAN is typically 20 to 30% too narrow, by our tests."], "structure": {"cell": {"a": 7.732, "b": 9.886, "c": 12.071, "beta": 105.33}, "sites": [["La", "4e", 0, 0.0372, 0.25], ["Sc", "4e", 0, 0.575, 0.25], ["Sc", "8f", 0.0487, 0.2509, 0.5258], ["B", "8f", 0.2014, 0.3056, 0.2258], ["B", "8f", 0.246, 0.025, 0.0002], ["O", "8f", 0.0684, 0.24, 0.1468], ["O", "8f", 0.0994, 0.0922, 0.9334], ["O", "8f", 0.11, 0.4062, 0.9313], ["O", "8f", 0.1634, 0.2716, 0.7061], ["O", "8f", 0.2025, 0.4428, 0.2417], ["O", "8f", 0.245, 0.1145, 0.4934]], "relaxed_in": "r²SCAN", "starting_structure": "a measured one from the Crystallography Open Database"}, "values": {"has_imaginary_modes": false, "highest_frequency_cm-1": 1426, "optical_frequencies_at_gamma_cm-1": [45, 46, 64, 85, 86, 96, 114, 115, 127, 133, 141, 149, 155, 164, 165, 167, 169, 175, 179, 188, 190, 193, 202, 206, 213, 225, 229, 231, 233, 239, 241, 242, 246, 259, 265, 269, 269, 275, 279, 279, 280, 282, 294, 298, 300, 307, 320, 321, 330, 332, 335, 337, 354, 355, 361, 366, 373, 376, 377, 379, 386, 387, 389, 417, 422, 426, 444, 447, 452, 575, 577, 583, 594, 599, 602, 611, 617, 630, 631, 649, 650, 650, 656, 662, 662, 698, 719, 723, 733, 736, 739, 741, 748, 955, 956, 964, 969, 977, 980, 987, 991, 1208, 1211, 1221, 1226, 1232, 1241, 1245, 1247, 1260, 1262, 1262, 1267, 1298, 1309, 1322, 1355], "highest_longitudinal_frequency_at_gamma_cm-1": 1426, "frequencies_at_zone_boundary_cm-1": {"q = (0, 0, 1/2)": [32, 32, 55, 55, 65, 65, 90, 90, 97, 97, 118, 118, 150, 150, 156, 156, 158, 158, 170, 170, 176, 176, 193, 193, 198, 198, 207, 207, 223, 223, 227, 227, 237, 237, 246, 246, 265, 265, 270, 270, 273, 273, 283, 283, 292, 292, 305, 305, 308, 308, 334, 334, 337, 337, 346, 346, 360, 360, 365, 365, 376, 376, 381, 381, 401, 401, 424, 424, 449, 449, 479, 479, 577, 577, 588, 588, 602, 602, 613, 613, 631, 631, 650, 650, 653, 653, 662, 662, 719, 719, 729, 729, 741, 741, 749, 749, 956, 956, 966, 966, 979, 979, 989, 989, 1210, 1210, 1224, 1224, 1242, 1242, 1254, 1254, 1261, 1261, 1269, 1269, 1315, 1315, 1353, 1353], "q = (1/2, 1/2, 0)": [45, 59, 74, 76, 91, 93, 111, 123, 124, 129, 136, 137, 144, 158, 158, 170, 174, 179, 180, 188, 190, 199, 202, 206, 207, 213, 219, 221, 225, 226, 231, 238, 242, 243, 251, 257, 258, 262, 264, 276, 277, 280, 296, 296, 301, 304, 308, 314, 321, 322, 329, 335, 337, 340, 344, 349, 355, 361, 367, 367, 371, 372, 380, 382, 392, 400, 419, 424, 426, 451, 456, 463, 575, 584, 587, 590, 591, 600, 601, 604, 630, 636, 642, 646, 650, 652, 658, 658, 708, 711, 721, 735, 737, 744, 746, 756, 959, 959, 964, 966, 981, 982, 986, 988, 1212, 1217, 1224, 1229, 1231, 1234, 1241, 1249, 1256, 1260, 1283, 1308, 1310, 1318, 1362, 1408], "q = (1/2, 1/2, 1/2)": [49, 58, 70, 72, 76, 101, 106, 117, 131, 132, 136, 141, 146, 149, 155, 173, 173, 177, 177, 180, 189, 195, 200, 203, 209, 215, 220, 222, 223, 228, 237, 237, 244, 247, 251, 252, 255, 258, 270, 277, 283, 285, 286, 295, 302, 313, 317, 318, 318, 322, 333, 335, 342, 344, 348, 350, 354, 357, 368, 369, 372, 373, 377, 381, 392, 407, 409, 419, 432, 436, 448, 463, 575, 585, 586, 589, 594, 594, 604, 604, 633, 634, 642, 644, 649, 654, 657, 661, 704, 712, 731, 733, 736, 743, 747, 751, 957, 961, 964, 966, 980, 983, 987, 987, 1210, 1219, 1226, 1230, 1234, 1237, 1240, 1240, 1252, 1277, 1285, 1296, 1311, 1329, 1336, 1413], "q = (1, 0, 0) ≡ (0, 1, 0)": [69, 71, 80, 92, 93, 100, 115, 117, 135, 148, 149, 149, 150, 154, 167, 171, 173, 182, 184, 194, 194, 197, 204, 212, 218, 218, 229, 231, 234, 236, 239, 241, 246, 255, 260, 261, 263, 279, 287, 288, 292, 293, 299, 304, 305, 307, 316, 318, 331, 332, 337, 340, 342, 347, 348, 353, 353, 363, 368, 370, 379, 381, 388, 392, 395, 396, 397, 424, 437, 437, 446, 466, 572, 577, 579, 581, 591, 591, 592, 603, 630, 633, 636, 638, 646, 647, 651, 654, 703, 704, 723, 728, 732, 746, 750, 751, 960, 963, 965, 968, 980, 982, 987, 988, 1202, 1206, 1215, 1226, 1228, 1228, 1237, 1261, 1267, 1270, 1286, 1297, 1340, 1363, 1370, 1413], "q = (1, 0, 1/2) ≡ (0, 1, 1/2)": [75, 75, 87, 87, 95, 95, 112, 112, 143, 143, 149, 149, 157, 157, 164, 164, 179, 179, 183, 183, 204, 204, 211, 211, 222, 222, 229, 229, 232, 232, 245, 245, 251, 251, 261, 261, 274, 274, 283, 283, 290, 290, 297, 297, 312, 312, 319, 319, 324, 324, 336, 336, 340, 340, 349, 349, 357, 357, 367, 367, 375, 375, 384, 384, 399, 399, 422, 422, 441, 441, 460, 460, 573, 573, 581, 581, 591, 591, 598, 598, 630, 630, 638, 638, 647, 647, 651, 651, 704, 704, 725, 725, 737, 737, 752, 752, 962, 962, 967, 967, 981, 981, 987, 987, 1204, 1204, 1221, 1221, 1227, 1227, 1244, 1244, 1266, 1266, 1319, 1319, 1323, 1323, 1400, 1400]}, "dispersion_cm-1": {"(ζ, 0, 0)": {"ζ = 0": [0, 0, 0, 46, 58, 64, 85, 86, 96, 114, 115, 127, 133, 141, 149, 155, 164, "…", 1284, 1309, 1322, 1355, 1383], "ζ = 1/2*": [62, 72, 77, 86, 90, 92, 102, 106, 116, 124, 125, 145, 157, 158, 165, "…", 1302, 1316, 1331, 1377, 1381], "ζ = 1": [69, 71, 80, 92, 93, 100, 115, 117, 135, 148, 149, 149, 150, 154, 167, 171, "…", 1297, 1340, 1363, 1370, 1413]}, "(0, ζ, 0)": {"ζ = 0": [0, 0, 0, 45, 46, 64, 86, 93, 95, 114, 115, 127, 133, 141, 149, 155, 164, "…", 1298, 1309, 1322, 1325, 1426], "ζ = 1/2*": [48, 60, 73, 78, 88, 90, 98, 111, 127, 130, 144, 145, 155, 162, 165, "…", 1297, 1319, 1345, 1357, 1419], "ζ = 1": [69, 71, 80, 92, 93, 100, 115, 117, 135, 148, 149, 149, 150, 154, 167, 171, "…", 1297, 1340, 1363, 1370, 1413]}, "(0, 0, ζ)": {"ζ = 0": [0, 0, 0, 46, 47, 64, 85, 86, 101, 114, 115, 133, 137, 141, 149, 155, 164, "…", 1271, 1309, 1322, 1351, 1355], "ζ = 1/4*": [20, 25, 46, 49, 55, 67, 79, 91, 96, 103, 113, 140, 142, 143, 146, "…", 1271, 1311, 1320, 1352, 1355], "ζ = 1/2": [32, 32, 55, 55, 65, 65, 90, 90, 97, 97, 118, 118, 150, 150, 156, 156, 158, 158, 170, 170, 176, 176, 193, 193, 198, 198, 207, 207, 223, 223, "…", 1254, 1254, 1261, 1261, 1269, 1269, 1315, 1315, 1353, 1353]}}, "density_of_states": {"bin_width_cm-1": 100, "percent_of_modes": [5, 14, 18, 17, 5, 5, 8, 7, 0, 7, 0, 0, 10, 3, 1]}, "mean_frequency_cm-1": 521, "mean_frequency_by_element_cm-1": {"La": 118, "Sc": 285, "B": 894, "O": 489}, "debye_temperature_of_the_mean_frequency_K": 999, "widest_gap_cm-1": 209, "branch_groups": [{"branches": 72, "range_cm-1": [0, 513], "kinetic_energy_percent": {"O": 61, "Sc": 24}}, {"branches": 8, "range_cm-1": [568, 617], "kinetic_energy_percent": {"O": 87, "B": 11}}, {"branches": 8, "range_cm-1": [629, 665], "kinetic_energy_percent": {"O": 85, "B": 13}}, {"branches": 8, "range_cm-1": [698, 790], "kinetic_energy_percent": {"B": 69, "O": 30}}, {"branches": 4, "range_cm-1": [955, 969], "kinetic_energy_percent": {"O": 99}}, {"branches": 4, "range_cm-1": [977, 991], "kinetic_energy_percent": {"O": 99}}, {"branches": 16, "range_cm-1": [1200, 1426], "kinetic_energy_percent": {"B": 73, "O": 27}}], "zero_point_energy_meV_per_atom": 96.8, "vibrational_free_energy_meV_per_atom": {"50 K": 97, "100 K": 96, "200 K": 89, "298 K": 76, "600 K": 6, "1000 K": -138}, "vibrational_entropy_J_per_K_mol_atoms": {"50 K": 0.9, "100 K": 3.5, "200 K": 9.8, "298 K": 15.5, "600 K": 28.5, "1000 K": 40.0}, "isochoric_heat_capacity_J_per_K_mol_atoms": {"50 K": 2.0, "100 K": 6.1, "200 K": 12.3, "298 K": 15.9, "600 K": 21.2, "1000 K": 23.3}, "isochoric_specific_heat_at_298_K_J_per_g_K": 0.625, "mean_on_site_force_constant_N_per_m": {"La": 171, "Sc": 261, "B": 611, "O": 322}, "rms_displacement_along_one_axis_at_298_K_Å": {"La": 0.087, "Sc": 0.07, "B": 0.075, "O": 0.093}, "rms_displacement_along_one_axis_at_0_K_Å": {"La": 0.037, "Sc": 0.041, "B": 0.052, "O": 0.059}, "rms_displacement_by_axis_at_298_K_Å": {"La": {"a": 0.088, "b": 0.085, "c": 0.087}, "Sc": {"a": 0.071, "b": 0.068, "c": 0.072}, "B": {"a": 0.077, "b": 0.07, "c": 0.08}, "O": {"a": 0.096, "b": 0.088, "c": 0.099}}}, "ground_state": {"method": "r²SCAN", "program": "dft", "energy_above_hull_meV_per_atom": 0, "magnetic_order": "none"}, "notes_on_the_results": {"notes": ["The zone's boundary is listed only where a wave doubles the cell. The softest mode there has 50% of its kinetic energy on La, 28% on O and 17% on Sc. La moves furthest."]}, "run_times": {"this_property": ["r²SCAN single point, 274 runs: from 9 s (40 atoms, 32 k-points) to 83 s (80 atoms, 16 k-points) on 16 vCPUs, summing to 2.3 h.", "r²SCAN DFPT permittivity and Born charges with their ground state (40 atoms, 24 k-points, further k-points of its own for the field's response): 14 s on 16 vCPUs (AMD EPYC).", "phonopy, phonon spectrum and thermal properties from given force constants (40 atoms): 12 s on 4 vCPUs (AMD EPYC).", "phonopy, phonon density of states from given force constants (40 atoms): 5 s on 4 vCPUs (AMD EPYC).", "phonopy, phonon dispersion from given force constants (40 atoms): 2 s on 4 vCPUs (AMD EPYC).", "Together these used 36 vCPU-hours."]}}